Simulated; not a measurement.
{"series": "Knocking atoms off bare amorphous InGaZnO₄, along the normal", "what_changes": "the kicked atoms", "about": "These values are gathered from the members' own records, and the series may have further members that aren't given here. A pair of members is compared in the methods that have both. The methods disagree on it if two put it in opposite orders, each by more than any stated margin, and it's otherwise too close to tell if one is within that margin. Signs are counted likewise. A percentage is null where the mean size is within the margin. Agreement between methods doesn't show that they're right.", "quantities": [{"quantity": "the least kick that takes it off, in eV", "methods_and_checks": ["Molecular dynamics in r²SCAN in VASP, on few k-points, with each threshold found to within 3%. Where surfaces are compared, each has one site, chosen for its few bonds to the host, and beside a foreign atom if any is. It needn't be the easiest site. A group's atoms all get the same velocity, and the threshold for a recoil of just one of them could be quite different. A sample was searched again in other functionals. Three thresholds in r²SCAN were checked against electron-beam damage. A threshold's largest part is the energy to free an atom, which was checked by 24 elements' cohesive energies, without zero-point or spin–orbit terms. In r²SCAN those are a mean of 0.36 eV (6%) off, and the differences between elements 0.51 eV (25%), of which 94% have the right sign. The three thresholds meet the marks that were set beforehand, and those differences miss theirs, of 20%. Neither check has a surface of this sort, so it's unchecked."], "members": [{"member": "Ga from atom 80, with 4 bonds to O", "note": "It probably has to squeeze past another atom.", "r²SCAN": 14.7, "PBEsol": 14.6, "RPBE": 12.6}, {"member": "In from atom 62, with 4 bonds to O", "note": "It probably has to squeeze past another atom.", "r²SCAN": 13.8}, {"member": "O from atom 65, with 2 bonds to Ga", "r²SCAN": 7.05}, {"member": "O from atom 68, with 3 bonds to Ga and Zn", "r²SCAN": 7.8}, {"member": "O from atom 81, with 2 bonds to Ga and In", "r²SCAN": 5.86}, {"member": "Zn from atom 72, with 3 bonds to O", "r²SCAN": 11.3}]}, {"quantity": "the frozen removal energy, in eV", "methods_and_checks": ["In VASP, on few k-points. The energy to take the kicked atoms far away with every atom frozen, theirs and the slab's, as single points on the r²SCAN structure. The slab and the free atoms are each neutral, and each the lowest that a few starting spins led to. The other methods start from r²SCAN's electronic states, and only rVV10 has long-range dispersion. Nothing relaxes, so it's more than a desorption energy. It can't be measured."], "members": [{"member": "Ga from atom 80, with 4 bonds to O", "r²SCAN": 11.96, "r²SCAN+rVV10": 12.16, "PBEsol": 12.07, "RPBE": 10.29, "HSE06": 12.18}, {"member": "In from atom 62, with 4 bonds to O", "r²SCAN": 10.32, "r²SCAN+rVV10": 10.56, "PBEsol": 10.94, "RPBE": 9.07, "HSE06": 10.08}, {"member": "O from atom 65, with 2 bonds to Ga", "r²SCAN": 6.23, "r²SCAN+rVV10": 6.28, "PBEsol": 6.6, "RPBE": 5.81, "HSE06": 6.14}, {"member": "O from atom 68, with 3 bonds to Ga and Zn", "r²SCAN": 7.34, "r²SCAN+rVV10": 7.41, "PBEsol": 7.61, "RPBE": 6.55, "HSE06": 7.12}, {"member": "O from atom 81, with 2 bonds to Ga and In", "r²SCAN": 5.57, "r²SCAN+rVV10": 5.62, "PBEsol": 5.91, "RPBE": 5.13, "HSE06": 5.41}, {"member": "Zn from atom 72, with 3 bonds to O", "r²SCAN": 6.97, "r²SCAN+rVV10": 7.17, "PBEsol": 6.81, "RPBE": 5.42, "HSE06": 6.95}], "agreement": {"margin": 0.1, "all methods": {"on_each_member's_sign": {"agree": 6, "disagree": 0}, "on_each_pair's_order": {"agree": 14, "disagree": 1}}, "r²SCAN+rVV10 against r²SCAN": {"on_each_member's_sign": {"agree": 6, "disagree": 0}, "on_each_pair's_order": {"agree": 15, "disagree": 0}, "mean_difference": 0.135, "mean_absolute_difference_as_percent_of_the_mean_size": 1.7, "mean_absolute_difference_in_changes_between_members_as_percent_of_their_mean_size": 3.4}, "PBEsol against r²SCAN": {"on_each_member's_sign": {"agree": 6, "disagree": 0}, "on_each_pair's_order": {"agree": 15, "disagree": 0}, "mean_difference": 0.258, "mean_absolute_difference_as_percent_of_the_mean_size": 3.9, "mean_absolute_difference_in_changes_between_members_as_percent_of_their_mean_size": 10.7}, "RPBE against r²SCAN": {"on_each_member's_sign": {"agree": 6, "disagree": 0}, "on_each_pair's_order": {"agree": 14, "disagree": 1}, "mean_difference": -1.02, "mean_absolute_difference_as_percent_of_the_mean_size": 12.6, "mean_absolute_difference_in_changes_between_members_as_percent_of_their_mean_size": 22.5}, "HSE06 against r²SCAN": {"on_each_member's_sign": {"agree": 6, "disagree": 0}, "on_each_pair's_order": {"agree": 15, "disagree": 0}, "mean_difference": -0.085, "mean_absolute_difference_as_percent_of_the_mean_size": 2.0, "mean_absolute_difference_in_changes_between_members_as_percent_of_their_mean_size": 6.7}}}]}